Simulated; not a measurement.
{"series": "on bare Ir(111): first WL₆ dissociates at its bond to L; and in this step the fragment gives L to the face", "what_changes": "the ligand L", "about": "These values are gathered from the members' own records, and the series may have further members that aren't given here. A pair of members is compared in the methods that have both. The methods disagree on it if two put it in opposite orders, each by more than any stated margin, and it's otherwise too close to tell if one is within that margin. Signs are counted likewise. A percentage is null where the mean size is within the margin. Agreement between methods doesn't show that they're right.", "quantities": [{"quantity": "the largest rise on the whole way from the reactants to the products, any desorption included, in eV", "methods_and_checks": ["Plane-wave PAW DFT on slabs in the DFT code, with no zero-point terms. A learned potential proposed the structures, r²SCAN+rVV10 converged them, and any other method is a single point on those. This sort of step hasn't been checked against measurements. Where 17 of our saddles' energies from the gas were set against experiments, mostly for small molecules on silicon and metals, r²SCAN+rVV10 was off by 0.38 eV on average (70% of their mean size), and too low in 16. On the same structures the error was 0.30 eV (55%) in rev-vdW-DF2, 0.28 eV (51%) in RPBE. RPBE has no dispersion term, so can put a state that dispersion binds, as it does a large adsorbed molecule, far too high. The methods' agreement is therefore also counted without it."], "members": [{"member": "CO", "note": "No saddle was found. Its own record lists a doubt.", "r²SCAN+rVV10": 0.0}, {"member": "F", "r²SCAN+rVV10": 0.25, "rev-vdW-DF2": 0.19, "RPBE": 0.07}]}]}